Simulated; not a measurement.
{"formula": "BaSrMgAsP", "space_group": "Cmc2_1", "property": "Bader charges", "method": {"name": "r²SCAN+rVV10, with Bader's analysis of the density", "program": "our DFT code", "known_error": "In our tests on over 100 crystals, our DFT code's and VASP's mean charges of an element differed by 0.01 e in the median, and by about 0.3 e at most, in perchlorates, where our DFT code's match a calculation with all the electrons."}, "notes": ["A Bader charge is not an oxidation state: in a salt it's usually smaller, and in an alloy it also counts how the atoms share the space.", "Our own script averages the atoms' charges, and gives any maximum of the density on a bond between two like atoms of a non-metal or metalloid to those atoms.", "The remaining notes are on the crystal's structure and ground state.", "The gap in r²SCAN+rVV10 is typically 20 to 30% too narrow, by our tests."], "structure": {"cell": {"a": 4.463, "b": 17.176, "c": 7.645}, "sites": [["Ba", "4a", 0, 0.2064, 0], ["Sr", "4a", 0, 0.0351, 0.3307], ["Mg", "4a", 0, 0.4073, 0.1768], ["As", "4a", 0, 0.442, 0.5344], ["P", "4a", 0, 0.1624, 0.5974]], "relaxed_in": "r²SCAN+rVV10", "starting_structure": "a calculated one from the Open Quantum Materials Database"}, "values": {"mean_charges_e": {"Ba": 1.33, "Sr": 1.38, "Mg": 1.55, "As": -2.11, "P": -2.15}, "mean_basin_volumes_Å3": {"Ba": 30.5, "Sr": 19.9, "Mg": 7.3, "As": 43.5, "P": 45.2}}, "ground_state": {"method": "r²SCAN+rVV10", "program": "our DFT code", "energy_above_hull_meV_per_atom": 0, "magnetic_order": "none"}, "run_times": {"this_property": ["Our DFT code, r²SCAN+rVV10 single point with Bader charges (10 atoms, 160 k-points): 36 s on 4 vCPUs (AMD EPYC)."]}}